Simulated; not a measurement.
{"formula": "NiO2", "space_group": "P-3m1", "property": "refractive index and optical absorption", "method": {"name": "r²SCAN+U+rVV10 by independent particles, moved to HSE06's gap, without excitons, local fields, phonons or spin–orbit coupling", "program": "dft"}, "notes": ["Local fields would lower the index and the absorption most for light polarised perpendicular to its layers. In our tests on four layered semiconductors, that index less the one within the layers was 0.2 to 0.6 too high, so a large birefringence may be half the real one, and a small one many times too small or of the wrong sign.", "The onsets share the error of HSE06's gap. In our tests on eight compounds of Cr, Fe, Co or Ni without moments, HSE06's gap was always wider than the measured one, by 0.5 to 2.3 eV, about as much as it lay above plain r²SCAN's.", "Coordinates of k are in the reciprocal axes of the conventional cell.", "The remaining notes are on the crystal's structure and ground state.", "In a compound of low-spin Fe, Co or Ni without moments, the gap in r²SCAN+U+rVV10 can be too wide as well as too narrow."], "caution": "Some of these results are doubtful; see the notes after them.", "structure": {"cell": {"a": 2.77, "c": 4.35}, "sites": [["Ni", "1a", 0, 0, 0], ["O", "2d", "1/3", "2/3", 0.2171]], "relaxed_in": "r²SCAN+U+rVV10 (U = 2.4 eV on Ni)", "starting_structure": "a guess, made by putting other elements into another crystal's structure, and relaxing or resizing it with learned potentials"}, "values": {"refractive_index_at_long_wavelengths": 2.98, "electronic_permittivity": 8.89, "refractive_index_at_589_nm": 3.38, "refractive_index_at_589_nm_by_polarisation": {"across c": 3.63, "along c": 2.81}, "birefringence_at_long_wavelengths": 0.667, "birefringence_at_589_nm": 0.823, "abbe_number": null, "onset_of_direct_absorption_at_1_per_μm_eV": 2.73, "onset_above_band_gap_eV": 0.24, "onset_of_direct_absorption_at_10_per_μm_eV": 2.91, "direct_absorption_at_589_nm_per_μm": 0, "efficiency_of_an_ideal_solar_cell_0.5_μm_thick_by_direct_absorption_percent": 7.4}, "ground_state": {"method": "r²SCAN+U+rVV10", "program": "dft", "energy_above_hull_meV_per_atom": 156, "magnetic_order": "none"}, "notes_on_the_results": {"notes": ["The shift to HSE06's gap, of 1.06 eV, is probably set by d or f levels. It would then be false for the other transitions, and this spectrum far from the real one.", "Every transition is moved up by 1.06 eV, which makes the least direct gap 2.73 eV, as in HSE06. The band gap in HSE06 is 2.49 eV, and without phonons nothing is absorbed between the two.", "The transition across r²SCAN+U+rVV10's least direct gap, at a point near k = (0, 0.26, 0.25), is weak: its Kane energy 2|p|²/m is 0.58 eV, as a mean over polarisations (0.46 across c and 0.82 along c). The first transition at that point whose mean Kane energy is 1 eV or more lies 0.85 eV higher.", "Up to 10 eV, the mean ε₂, smoothed, has peaks of 21 at 3.9 eV, 21 at 4.6 eV, 5.4 at 7.1 eV and 2.4 at 9.1 eV.", "The mean index rises by 0.4433 from 656 to 486 nm, for an Abbe number of 5.4, which doesn't count, since the crystal absorbs at or near those wavelengths.", "Sunlight (AM1.5G) offers 6.3 mA/cm² above the band gap of 2.49 eV, of which a film 500 nm thick on a mirror, with no reflection at its front, absorbs 3.7 by direct transitions. With only the radiative loss of a perfect absorber with that gap, a film's efficiency would be 7.4%.", "If this gap lies between the filled and the empty d levels of Ni, HSE06 may overstate it, since in pyrite it sets such levels over 1 eV farther apart than GW does (Zhang and Jiang, 2021, Front. Chem. 9, 747972). The onsets would then be too high, and the index too low.", "The remaining notes are on the crystal's structure and ground state.", "The crystal's relaxation began in space group C2/m with 3 atoms in the primitive cell, and ended within 0.03 Å of the higher symmetry of space group P-3m1."], "on_the_method": {"known_error": "In our test on pyrite, in which so large a shift was set by d levels, this method put the edge of absorption over 1 eV too high."}}, "run_times": {"this_property": ["HSE06 single point with band energies (3 atoms, 600 k-points, bands at 8 k-points): 9 s on 16 vCPUs (AMD EPYC).", "r²SCAN+U+rVV10 single point with independent-particle optics, 2 runs (3 atoms, 1,280 k-points): 12 s (1 k-point for the optics, 10 empty bands) and 5.5 min (14 empty bands) on 4 vCPUs (AMD EPYC).", "Together these used 25 vCPU-minutes."]}}